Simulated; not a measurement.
{"formula": "LaWBO6", "space_group": "P2_1", "property": "spontaneous polarisation and its reversal", "method": {"name": "r²SCAN, by the Berry phase along a path from a relaxed non-polar structure, at 0 K", "program": "The DFT code, with our own scripts for that structure, the path, the branch and the barrier", "known_error": "No measurement tests this route's polarisation, but those of 22 ferroelectric phases were typically 28% from the measured ones in our tests."}, "notes": ["The polarisation by this route is the change from the reference, a non-polar structure halfway to the reversed crystal, on the one branch that the Berry phase follows over 7 points of a path from there to the crystal, which are interpolated and not relaxed. It is the charge that this route carries, and one that moves other atoms, or turns whole molecules, can give another size or the opposite sign.", "The reference was relaxed with its symmetry held, and is given with its own axes, origin and order of sites.", "The reference is the top of the path. Another route could be easier.", "The ideal field comes from the path's steepest slope of the energy against the polarisation, with the whole crystal turning over at once. Real crystals switch at far lower fields, by moving the walls between domains, if they don't break down first.", "Of six far references that were found, DFT was given only the one that a learned potential, PET-OMat, chose after relaxing each itself. No value here is the potential's.", "References were sought only in the crystal's primitive cell. An antipolar order that needs a larger cell wasn't tried, and could lie far lower, even below the crystal.", "The values leave out spin–orbit coupling.", "The remaining notes are on the crystal's structure and ground state.", "In a wide-gap oxide of Ti, V, Nb, Ta, Mo or W, the gap in r²SCAN is typically 0 to 15% below the measured edge of absorption, by our tests."], "caution": "Some of these results are doubtful; see the notes after them.", "structure": {"cell": {"a": 6.033, "b": 4.103, "c": 9.465, "beta": 99.82}, "sites": [["La", "2a", 0.1425, 0, 0.1981], ["W", "2a", 0.2878, 0.9366, 0.6449], ["B", "2a", 0.3838, 0.4169, 0.0015], ["O", "2a", 0.0596, 0.0123, 0.7455], ["O", "2a", 0.1756, 0.5175, 0.0043], ["O", "2a", 0.2322, 0.0145, 0.4586], ["O", "2a", 0.2812, 0.5054, 0.6591], ["O", "2a", 0.4273, 0.5183, 0.2691], ["O", "2a", 0.436, 0.0917, 0.0331]], "relaxed_in": "r²SCAN", "starting_structure": "a calculated one from the Materials Project"}, "values": {"spontaneous_polarisation_μC_per_cm2": null, "switching_barrier_upper_bound_meV_per_atom": 141, "polar_well_depth_upper_bound_meV_per_atom": 75.5, "ideal_switching_field_upper_bound_MV_per_cm": 81.3, "polarisation_by_this_route_μC_per_cm2": 61.7, "its_components_along_the_axes_μC_per_cm2": {"b": -61.7}, "quanta_between_branches_μC_per_cm2": {"b": 28.5}, "shifts_along_the_polarisation_Å": {"La": 0.11, "W": 0.37, "B": 0.45, "O1": 0.06, "O2": 0.04, "O3": 0.05, "O4": 0.09, "O5": 0.03, "O6": -0.27}, "reference_band_gap_eV": 2.91, "reference_energy_above_the_crystal_meV_per_atom": 141, "reference_structure": {"space_group": "P2_1/m", "cell": {"a": 6.129, "b": 3.87, "c": 9.99, "beta": 99.46}, "sites": [["La", "2e", 0.1673, 0.25, 0.2115], ["W", "2e", 0.284, 0.25, 0.6379], ["B", "2e", 0.6552, 0.25, 0.0343], ["O", "2e", 0.067, 0.25, 0.7486], ["O", "2e", 0.2135, 0.25, 0.46], ["O", "2e", 0.4888, 0.25, 0.0926], ["O", "2e", 0.5779, 0.25, 0.7038], ["O", "2e", 0.7234, 0.25, 0.3533], ["O", "2e", 0.8369, 0.25, 0.989]]}}, "ground_state": {"method": "r²SCAN", "program": "dft", "energy_above_hull_meV_per_atom": 3, "magnetic_order": "none"}, "notes_on_the_results": {"notes": ["The polarisation is given as this route's and not as the crystal's, since the route breaks covalent bonds of B and O, and so doesn't show that a field could reverse the crystal.", "The shifts of the crystal's sites run from the reference to the crystal, and are measured from the mean of the O atoms. The largest shift in any direction is 0.66 Å, of O.", "The path has a gap at every point that was calculated.", "The search went on to far references, which take a large shear, or a shift of over 1.2 Å for some atom or 0.56 Å as a root mean square. Their paths' values are printed only for comparison, since a real crystal may well not switch by so long a route.", "A far one, in space group C222_1, lies 75.5 meV per atom above the crystal, which is lower than any near one, and so sets the depth of the polar well. Its unrelaxed path's barrier is 75.5 meV per atom, and it carries 47.5 μC/cm²."]}, "run_times": {"this_property": ["r²SCAN relaxation (18 atoms, 48 k-points, 10 steps): 14 s on 16 vCPUs (AMD EPYC).", "r²SCAN relaxation (18 atoms, 40 k-points, 9 steps): 30 s on 4 vCPUs (AMD EPYC).", "r²SCAN single point (18 atoms, 150 k-points): 10 s on 16 vCPUs (AMD EPYC).", "r²SCAN single point (18 atoms, 160 k-points): 23 s on 4 vCPUs (AMD EPYC).", "r²SCAN single point with band energies, 2 runs (18 atoms): 11 s (36 k-points, bands at 110 k-points) and 11 s (40 k-points, bands at 77 k-points) on 16 vCPUs (AMD EPYC).", "r²SCAN single point with band energies, 2 runs (18 atoms): 13 s (40 k-points, bands at 4 k-points) and 16 s (36 k-points, bands at 31 k-points) on 4 vCPUs (AMD EPYC).", "r²SCAN single point with Berry-phase polarisation, 8 runs (18 atoms): from 15 s (84 k-points) to 29 s (200 k-points) on 4 vCPUs (AMD EPYC), summing to 2.7 min.", "r²SCAN single point with Berry-phase polarisation, 10 runs (18 atoms, 200 k-points): 12 to 17 s each on 16 vCPUs (AMD EPYC), summing to 2.3 min.", "The learned potential PET-OMat, screening of polarisation-switching paths (18 atoms, 6 paths): 36 s on 4 vCPUs (AMD EPYC).", "Together these used 68 vCPU-minutes."]}}